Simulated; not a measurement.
{"formula": "Ba6Zn5Ga", "space_group": "Cmmm", "property": "plasma frequency and Fermi velocity", "method": {"name": "r²SCAN", "program": "The DFT code and BoltzTraP2 26.3.1", "known_error": "In our tests on 28 metals, its plasma frequencies missed the measured ones by 13% in the median and were mostly too high, most of all in the magnets Fe and FeSn, at 1.7 and 2.6 times the measured."}, "notes": ["BoltzTraP2 interpolated the bands from 1632 irreducible k-points. The sums over the Fermi surface are at 300 K, without spin–orbit coupling. The plasma frequency is Drude's, unscreened. All electrons are taken to have one mean free path λ, which isn't calculated. Correlations that make electrons heavier are left out."], "values": {"plasma_frequency_eV": 3.6, "rms_fermi_velocity_1e5_m_per_s": 5.1, "resistivity_times_mean_free_path_1e-16_ohm_m2": 20.2, "lowest_plasma_frequency_eV": 3.21, "highest_plasma_frequency_eV": 3.88, "resistivity_times_mean_free_path_along_best_axis_1e-16_ohm_m2": 17.5, "resistivity_times_mean_free_path_along_worst_axis_1e-16_ohm_m2": 24.6}, "structure": {"cell": {"a": 5.758, "b": 17.272, "c": 8.189}, "sites": [["Ba", "4k", 0, 0, 0.2502], ["Ba", "8n", 0, 0.3338, 0.2513], ["Zn", "2b", 0.5, 0, 0], ["Zn", "4i", 0, 0.1674, 0], ["Zn", "4j", 0, 0.164, 0.5], ["Ga", "2c", 0.5, 0, 0.5]], "relaxed_in": "r²SCAN", "starting_structure": "a calculated one from the Alexandria database"}, "ground_state": {"method": "r²SCAN", "program": "dft", "energy_above_hull_meV_per_atom": 43, "magnetic_order": "none"}, "notes_on_the_results": {"notes": ["The plasma frequency is 3.88 eV along a, 3.67 along b and 3.21 along c, with a root mean square of 3.60. On their own k-mesh, these sums have 0.65 states per eV and atom at the Fermi level.", "The resistivity times λ is 17.5 × 10⁻¹⁶ Ω m² along a, 19.8 along b and 24.6 along c, with a harmonic mean of 20.2."]}, "run_times": {"this_property": ["r²SCAN single point with band energies, 9 runs (12 atoms, 144 k-points): from 11 s (bands at 45 k-points) to 67 s (bands at 1,632 k-points) on 16 vCPUs, summing to 4.9 min.", "BoltzTraP2, band interpolation and Boltzmann transport, 5 runs (12 atoms, 8 bands): from 2 s (45 irreducible k-points) to 16 s (1,632 irreducible k-points) on 4 vCPUs (AMD EPYC), summing to 33 s.", "Together these used 80 vCPU-minutes."]}}